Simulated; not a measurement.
{"formula": "K4SnCl6", "space_group": "R-3c", "property": "Bader charges", "method": {"name": "r²SCAN+rVV10, with Bader's analysis of the density", "program": "our DFT code", "known_error": "In our tests on over 100 crystals, our DFT code's and VASP's mean charges of an element differed by 0.01 e in the median, and by about 0.3 e at most, in perchlorates, where our DFT code's match a calculation with all the electrons."}, "notes": ["A Bader charge is not an oxidation state: in a salt it's usually smaller, and in an alloy it also counts how the atoms share the space.", "Our own script averages the atoms' charges, and gives any maximum of the density on a bond between two like atoms of a non-metal or metalloid to those atoms.", "The values leave out spin–orbit coupling.", "The remaining notes are on the crystal's structure and ground state.", "The gap of a halide in r²SCAN+rVV10 is typically 25 to 35% too narrow, by our tests.", "With spin–orbit coupling a gap in r²SCAN+rVV10 is usually too narrow, so it needn't be nearer the real one than the gap without."], "values": {"mean_charges_e": {"K": 0.86, "Sn": 1.28, "Cl": -0.79}, "mean_basin_volumes_Å3": {"K": 21.5, "Sn": 20.8, "Cl": 35.0}}, "structure": {"cell": {"a": 12.228, "c": 15.001}, "sites": [["K", "6a", 0, 0, 0.25], ["K", "18e", 0.3804, 0, 0.25], ["Sn", "6b", 0, 0, 0], ["Cl", "36f", 0.0329, 0.2007, 0.3906]], "relaxed_in": "r²SCAN+rVV10", "starting_structure": "a calculated one from the Alexandria database"}, "ground_state": {"method": "r²SCAN+rVV10", "program": "our DFT code", "energy_above_hull_meV_per_atom": 22, "magnetic_order": "none"}, "notes_on_the_results": {"notes": ["The basins leave out 2% of the cell, where the density is under 0.001 electrons per bohr³."]}, "run_times": {"this_property": ["Our DFT code, r²SCAN+rVV10 single point with Bader charges (22 atoms, 54 k-points): 12 s on 16 vCPUs (Intel Xeon)."]}}